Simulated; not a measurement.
{"formula": "Sc8Co2Sn", "space_group": "C2/m", "property": "plasma frequency and Fermi velocity", "method": {"name": "r²SCAN", "program": "The DFT code and BoltzTraP2 26.3.1", "known_error": "In our tests on 28 metals, its plasma frequencies missed the measured ones by 13% in the median and were mostly too high, most of all in the magnets Fe and FeSn, at 1.7 and 2.6 times the measured."}, "notes": ["BoltzTraP2 interpolated the bands from 977 irreducible k-points. The sums over the Fermi surface are at 300 K, without spin–orbit coupling. The plasma frequency is Drude's, unscreened. All electrons are taken to have one mean free path λ, which isn't calculated. Correlations that make electrons heavier are left out.", "These are the figures of the magnetic order that is given, and can change much with that order.", "The remaining notes are on the crystal's structure and ground state.", "r²SCAN puts the magnetic metals Cr, Fe and Co too low in energy beside many of their compounds, so one that has been made can seem unstable, most of all where that element is among its competing phases.", "r²SCAN can give a metal moments that are too large, or that the real one lacks, and can choose the wrong order."], "structure": {"cell": {"a": 8.218, "b": 12.309, "c": 4.792, "beta": 103.12}, "sites": [["Sc", "4g", 0, 0.2523, 0], ["Sc", "4i", 0.3881, 0, 0.2003], ["Sc", "8j", 0.1974, 0.132, 0.5756], ["Co", "4h", 0, 0.3119, 0.5], ["Sn", "2a", 0, 0, 0]], "relaxed_in": "r²SCAN", "starting_structure": "a calculated one from the Alexandria database"}, "values": {"plasma_frequency_eV": 1.44, "rms_fermi_velocity_1e5_m_per_s": 1.54, "resistivity_times_mean_free_path_1e-16_ohm_m2": 39.9, "lowest_plasma_frequency_eV": 1.02, "highest_plasma_frequency_eV": 1.76, "resistivity_times_mean_free_path_along_best_axis_1e-16_ohm_m2": 27.3, "resistivity_times_mean_free_path_along_worst_axis_1e-16_ohm_m2": 74.6}, "ground_state": {"method": "r²SCAN", "program": "dft", "energy_above_hull_meV_per_atom": 85, "magnetic_order": "antiferromagnetic"}, "notes_on_the_results": {"notes": ["The plasma frequency is 1.76 eV at 7° from the normal to the ab plane, 1.45 at 7° from a and 1.02 along b, with a root mean square of 1.44. On their own k-mesh, these sums have 0.71 states per eV and atom at the Fermi level.", "The resistivity times λ is 27.3 × 10⁻¹⁶ Ω m² at 10° from the normal to the ab plane, 39.8 at 10° from a and 74.6 along b, with a harmonic mean of 39.9."]}, "run_times": {"this_property": ["r²SCAN single point with band energies, 9 runs (22 atoms, 192 k-points, spin-polarised): from 90 s (bands at 62 k-points) to 4.5 min (bands at 320 k-points) on 16 vCPUs (AMD EPYC), summing to 27 min.", "BoltzTraP2, band interpolation and Boltzmann transport, 4 runs (22 atoms, 28 bands): from 4 s (145 irreducible k-points) to 9 s (977 irreducible k-points) on 4 vCPUs (AMD EPYC), summing to 24 s.", "Together these used 7.2 vCPU-hours."]}}